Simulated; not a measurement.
{"formula": "Sr4Zn3F14", "space_group": "P-62m", "property": "elastic stiffness", "method": {"name": "r²SCAN, from the stresses under small strains with the atoms relaxed, at 0 K", "program": "dft", "known_error": "In our tests of r²SCAN on semiconductors and insulators without moments, the bulk modulus was typically 6% from the measured one (167 crystals), and the shear modulus 4%, mostly too high (57)."}, "notes": ["The remaining notes are on the crystal's structure and ground state.", "The gap of a halide in r²SCAN is typically 25 to 35% too narrow, by our tests."], "caution": "Some of these results are doubtful; see the notes after them.", "values": {"bulk_modulus_GPa": null, "shear_modulus_GPa": null, "young_modulus_GPa": null, "poisson_ratio": null, "elastically_stable": null, "elastic_constants_GPa": null, "density_g_per_cm3": 4.79}, "structure": {"cell": {"a": 6.763, "c": 7.115}, "sites": [["Sr", "2c", "1/3", "2/3", 0], ["Sr", "2e", 0, 0, 0.2382], ["Zn", "3g", 0.4582, 0, 0.5], ["F", "2d", "1/3", "2/3", 0.5], ["F", "3f", 0.7333, 0, 0], ["F", "3g", 0.7586, 0, 0.5], ["F", "6i", 0.3903, 0, 0.2325]], "relaxed_in": "r²SCAN", "starting_structure": "a measured one from the Crystallography Open Database"}, "ground_state": {"method": "r²SCAN", "program": "dft", "energy_above_hull_meV_per_atom": 6, "magnetic_order": "none"}, "notes_on_the_results": {"notes": ["A strain of about 1% moves atoms by up to 0.23 Å, too far for the stresses to be taken as linear in it, so there are no reliable elastic constants. The crystal is very soft along that motion, or unstable. Atoms of the site F1, counting that element's sites in the structure's order, move furthest, one of them roughly along c, under the strain ε₁ = −0.8%, ε₂ = −0.2%, ε₄ = +0.7%, ε₅ = −1.3%, ε₆ = +0.9% (x along a and y in the plane of a and b).", "A linear fit to the stresses all the same gives, in GPa, C₁₁ = 111, C₁₂ = 47.2, C₁₃ = 58.0, C₃₃ = 123, C₄₄ = 36.6 (atoms relaxed under strains of about 1%, x along a and y in the plane of a and b). Hill's mean of those gives a bulk modulus of 74.4 GPa and a shear modulus of 33.0 GPa. These numbers may be far off, and don't count as results.", "The remaining notes are on the crystal's structure and ground state.", "The crystal's relaxation began in space group Cm with 21 atoms in the primitive cell, and ended within 0.03 Å of the higher symmetry of space group P-62m."]}, "run_times": {"this_property": ["r²SCAN relaxation in a fixed cell for the elastic constants, 8 runs (21 atoms, 60 k-points): from 18 s (4 steps) to 47 s (8 steps) on 16 vCPUs (AMD EPYC), summing to 4.0 min."]}}